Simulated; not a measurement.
{"property": "hyperfine couplings of a paramagnetic defect, as ESR and ENDOR would see them", "host": "zinc-blende GaP", "formula": "GaP", "defect": "Ge on a site of P", "symbol": "Ge_P", "charge": 0, "spin_S": "1/2", "method": "Every coupling is calculated by DFT, and not measured, in the plane-wave PAW program VASP 6.6.1 (a patched build), with the tensors as in Szász, Hornos, Marsman and Gali (Phys. Rev. B 88, 075202). Each is under its method's name: the screened hybrid HSE06; DD-PBE0, an unscreened hybrid with a share of 1/ε∞ = 0.107 of exact exchange (with ε∞ from r²SCAN in our DFT code); the meta-GGA r²SCAN; or the GGA PBEsol. With less exact exchange a trapped carrier tends to spread further. The cell has 216 sites, on r²SCAN's lattice from our DFT code, with one mean-value k-point, a cutoff of 280 eV and the PAW files Ga_GW, Ge_GW and P_GW. The starting structure and the spin came from an earlier search over sites, shapes and spins, in r²SCAN and HSE06 in our DFT code. HSE06 relaxed it at that spin, aiming at forces under 0.05 eV/Å. Each method was then made self-consistent at that one structure and spin, from HSE06's orbitals. To show the one k-point's error, which is probably smaller in the hybrids, PBEsol was also run on a 2×2×2 Monkhorst–Pack mesh. It leaves out the frozen core's polarisation at Ga, Ge and P. No quadrupole coupling is given for Ge and Ga, as the field gradient there depends too much on the PAW file or on spin–orbit coupling. The calculation is scalar-relativistic, with no spin–orbit coupling, and so has no g shift and no orbital term. It has no vibrations either. Nuclear spins, moments and abundances are from EasySpin's table, after Stone (IAEA INDC(NDS)-0658 and 0650).", "lab_check": "For nuclei other than transition-metal guests' own, the method passed its check against 73 measured couplings of 45 centres: HSE06's median error in a coupling's size was 7%, with 65 within 30%. DD-PBE0's was 7%, r²SCAN's 10% and PBEsol's 19%. HSE06's median error in 16 measured quadrupole couplings' sizes was 8%, and 58 of 71 centres had the point group of their source's model. Signs weren't checked, and many of the measured values were read from abstracts or from others' tables. Another 8 measured centres have no finished calculation.", "known_error": "In tests in HSE06 on a few centres, the largest coupling of the atom with the most spin changed by up to 7% in a cell twice as large (5 centres, in SiC, AlN, Si₃N₄ and HfO₂), by up to 3% with a higher cutoff and finer grids (9 centres), and by under 1% when relaxed further (10). In the first two of those tests, weaker couplings changed by up to 11% and 6%. All of those were at the Γ point. For five more centres in smaller cells of InGaZnO₄, In₂O₃ and ZnO, three of them at a mean-value point, the higher cutoff and finer grids changed none by over 4%. In narrower gaps the spin reaches further, and the errors are larger: for Se⁺ in Si, in PBEsol, 512 sites on a mesh changed the nearest Si's coupling by about 20%, and a weaker one by over a factor of two. Each PAW file was tested on a few small radicals or free ions, against all-electron X2C in PySCF in the same functional, with the coupling's operator by our own code. Each isotope below has VASP's error in a for the worst test with s-like spin, and for the worst with pure p or d spin, whose a comes from polarisation alone, where there was such a test. Those errors are percentages of the all-electron HSE06 value, and a positive one lies on the side away from zero. With p or d spin, much of r²SCAN's and PBEsol's difference from HSE06 in a is this error in the core's treatment, so b and the atoms' spins compare the functionals more fairly. The field gradients weren't tested in that way. Quadrupole couplings of B, Zn, Ga, Ge and In may be somewhat off. Searching 47 defects again, with three times the random moves, found a state that was over 0.1 eV lower at 5 of their 154 stable charges (3%), all in oxides.", "definitions": "Couplings are for H = S·A·I, with the state's whole spin S, and include the sign of the isotope's magnetic moment. The isotropic part a is the contact term. The axial part b is half of the dipolar principal value of largest size, so an axial tensor has a + 2b along its axis and a − b across it. At g = 2, 28.0 MHz splits a line by 1 mT. Vzz is the electric field gradient's principal value of largest size, and η is |Vxx − Vyy|/|Vzz|. In the methods other than HSE06, b and Vzz are from the principal values whose axes lie nearest to HSE06's. An atom's spin is the net spin, in electrons, of all the space that is nearer to it than to any other atom, so a vacancy's is shared among its neighbours. The parts by angular momentum are those within its PAW sphere, which misses much of a diffuse orbital and can take in some of a neighbour's. Places are in Å from the defect's middle. They and the axes are in the Cartesian frame of the primitive cell below. A small v is a vacancy.", "notes": ["In PBEsol on the mesh a level is partly filled, or a filled one lies above an empty one, so there the state isn't a gapped ground state at this spin.", "In PBEsol the largest coupling of the atom with the most spin differs between the one k-point and the mesh by 28% of the larger, so the other methods' values may be rough too."], "structure_in_HSE06": {"in_words": "One Ge lies on a 4-fold site of P, with 4 Ga at 2.38 to 2.52 Å.", "atoms_as_element_x_y_z_spin": ["Ge 0.00 0.00 0.00 0.26", "Ga 1.43 -1.35 1.34 0.00", "Ga -1.34 1.47 1.33 0.02", "Ga -1.33 -1.33 -1.48 0.02", "Ga 1.42 1.46 -1.48 0.14"]}, "spin_on_all_atoms_by_element": {"HSE06": {"Ga": 0.25, "Ge": 0.26, "P": 0.49}, "DD-PBE0": {"Ga": 0.23, "Ge": 0.22, "P": 0.55}, "r²SCAN": {"Ga": 0.22, "Ge": 0.21, "P": 0.57}, "PBEsol": {"Ga": 0.22, "Ge": 0.16, "P": 0.61}, "PBEsol on the mesh": {"Ga": 0.22, "Ge": 0.15, "P": 0.63}}, "isotopes": {"⁷³Ge": {"I": "9/2", "γ/2π_MHz/T": -1.49, "Q_barn": -0.19, "natural_abundance_percent": 7.73, "tests_on_radicals": {"with s-like spin": {"all_electron_a_in_HSE06_MHz": -209, "VASP's_error_percent": {"HSE06": 1, "r²SCAN": -2, "PBEsol": 1}}, "with pure p spin": {"all_electron_a_in_HSE06_MHz": -60.2, "VASP's_error_percent": {"HSE06": -3, "r²SCAN": -14, "PBEsol": 0}}, "VASP's_error_in_b_in_HSE06_percent": 1}}, "⁶⁹Ga": {"I": "3/2", "γ/2π_MHz/T": 10.248, "Q_barn": 0.171, "natural_abundance_percent": 60.108, "tests_on_radicals": {"with s-like spin": {"all_electron_a_in_HSE06_MHz": 1783, "VASP's_error_percent": {"HSE06": 1, "r²SCAN": -4, "PBEsol": 1}}, "with pure p spin": {"all_electron_a_in_HSE06_MHz": -310, "VASP's_error_percent": {"HSE06": 6, "r²SCAN": 39, "PBEsol": 2}}, "VASP's_error_in_b_in_HSE06_percent": 3}}, "³¹P": {"I": "1/2", "γ/2π_MHz/T": 17.251, "natural_abundance_percent": 100.0, "tests_on_radicals": {"with s-like spin": {"all_electron_a_in_HSE06_MHz": 1159, "VASP's_error_percent": {"HSE06": 2, "r²SCAN": -4, "PBEsol": 3}}, "with pure p spin": {"all_electron_a_in_HSE06_MHz": 131, "VASP's_error_percent": {"HSE06": 14, "r²SCAN": -21, "PBEsol": 31}}, "VASP's_error_in_b_in_HSE06_percent": -1}}}, "about_the_shells": "No symmetry was imposed on the runs. The approximate point group has those of the crystal's operations that keep the nearby atoms within 0.07 Å (0.2 Å in a flexible network, if its bonds match), and the main spins and their couplings within 15%, in HSE06 or on a mesh if one was run. Spins and tensors are averaged over it, since the supercell and its k-point often have less symmetry than the defect. Where they split like nuclei by more than that, the group found is too low. A shell is the nuclei of one element that lie about as far from the defect's middle and whose principal values match within about 5% of the largest, by symmetry or by chance. Its values are their mean, and its place, neighbours and axis are those of one of them. Only the defect's own atoms, those with the most spin and the most strongly coupled are given, and none that lies nearly as close to the defect's image in the next cell. The values are for one frozen structure, whose spin can be gathered on fewer atoms than ESR finds. A real centre that hops or tunnels between like distortions shows their average, and one on another of the host's sites may differ.", "approximate_point_group": "C1", "shells": [{"nucleus": "⁷³Ge", "count": 1, "role": "the defect's own and the one with the most spin in HSE06", "place_Å": "0.00 0.00 0.00", "neighbours": "4 Ga at 2.38 to 2.52 Å", "spin_on_each_atom": {"HSE06": 0.263, "DD-PBE0": 0.217, "r²SCAN": 0.215, "PBEsol": 0.162, "PBEsol on the mesh": 0.153}, "spin_in_its_sphere_in_HSE06": {"s": 0.002, "p": 0.154, "d": 0.004}, "isotropic_a_MHz": {"HSE06": 7.52, "DD-PBE0": 5.87, "PBEsol": 0.47, "PBEsol on the mesh": 0.5}, "axial_b_MHz": {"HSE06": -15.7, "DD-PBE0": -13.1, "r²SCAN": -13.3, "PBEsol": -9.72}, "principal_values_in_HSE06_MHz": [-24.0, 23.4, 23.1], "axis_of_b_in_HSE06": "0.73 0.51 -0.44"}, {"nucleus": "⁶⁹Ga", "count": 1, "place_Å": "1.42 1.46 -1.48", "from_the_nearest_atom_with_the_most_spin_Å": 2.52, "neighbours": "3 P at 2.34 to 2.36 Å and 1 Ge at 2.52 Å", "spin_on_each_atom": {"HSE06": 0.137, "DD-PBE0": 0.111, "r²SCAN": 0.109, "PBEsol": 0.084, "PBEsol on the mesh": 0.069}, "spin_in_its_sphere_in_HSE06": {"s": 0.007, "p": 0.113, "d": 0.017}, "isotropic_a_MHz": {"HSE06": 60.2, "DD-PBE0": 58.9, "r²SCAN": 38.5, "PBEsol": 66.7, "PBEsol on the mesh": 51.8}, "axial_b_MHz": {"HSE06": 48.7, "DD-PBE0": 39.3, "r²SCAN": 39.8, "PBEsol": 28.4, "PBEsol on the mesh": 23.3}, "principal_values_in_HSE06_MHz": [158, 12.2, 10.8], "axis_of_b_in_HSE06": "0.60 0.57 -0.56"}, {"nucleus": "³¹P", "count": 1, "place_Å": "-2.69 -2.68 -0.06", "from_the_nearest_atom_with_the_most_spin_Å": 3.8, "neighbours": "4 Ga at 2.36 to 2.39 Å", "spin_on_each_atom": {"HSE06": 0.056, "DD-PBE0": 0.054, "r²SCAN": 0.054, "PBEsol": 0.047, "PBEsol on the mesh": 0.038}, "spin_in_its_sphere_in_HSE06": {"s": 0.002, "p": 0.035}, "isotropic_a_MHz": {"HSE06": 36.3, "DD-PBE0": 28.7, "r²SCAN": 43.5, "PBEsol": 25.8, "PBEsol on the mesh": 21.8}, "axial_b_MHz": {"HSE06": 22.9, "DD-PBE0": 21.8, "r²SCAN": 21.6, "PBEsol": 19.0, "PBEsol on the mesh": 13.8}, "principal_values_in_HSE06_MHz": [82.1, 13.9, 12.8], "axis_of_b_in_HSE06": "0.70 0.62 -0.34"}, {"nucleus": "³¹P", "count": 1, "place_Å": "2.75 2.76 -0.03", "from_the_nearest_atom_with_the_most_spin_Å": 3.89, "neighbours": "4 Ga at 2.36 to 2.38 Å", "spin_on_each_atom": {"HSE06": 0.056, "DD-PBE0": 0.052, "r²SCAN": 0.051, "PBEsol": 0.045, "PBEsol on the mesh": 0.036}, "spin_in_its_sphere_in_HSE06": {"s": 0.002, "p": 0.033, "d": 0.001}, "isotropic_a_MHz": {"HSE06": 27.3, "DD-PBE0": 22.1, "r²SCAN": 37.3, "PBEsol": 20.8, "PBEsol on the mesh": 17.5}, "axial_b_MHz": {"HSE06": 22.9, "DD-PBE0": 21.3, "r²SCAN": 20.6, "PBEsol": 18.0, "PBEsol on the mesh": 13.2}, "principal_values_in_HSE06_MHz": [73.1, 5.55, 3.44], "axis_of_b_in_HSE06": "0.74 0.67 0.00"}, {"nucleus": "³¹P", "count": 1, "place_Å": "-2.70 0.05 2.69", "from_the_nearest_atom_with_the_most_spin_Å": 3.81, "neighbours": "4 Ga at 2.36 to 2.39 Å", "spin_on_each_atom": {"HSE06": 0.049, "DD-PBE0": 0.047, "r²SCAN": 0.048, "PBEsol": 0.042, "PBEsol on the mesh": 0.034}, "spin_in_its_sphere_in_HSE06": {"s": 0.002, "p": 0.03}, "isotropic_a_MHz": {"HSE06": 30.0, "DD-PBE0": 23.9, "r²SCAN": 37.1, "PBEsol": 21.9, "PBEsol on the mesh": 18.0}, "axial_b_MHz": {"HSE06": 20.1, "DD-PBE0": 19.5, "r²SCAN": 19.3, "PBEsol": 17.1, "PBEsol on the mesh": 12.3}, "principal_values_in_HSE06_MHz": [70.3, 10.3, 9.47], "axis_of_b_in_HSE06": "0.71 0.37 -0.60"}, {"nucleus": "³¹P", "count": 1, "place_Å": "2.75 0.02 -2.77", "from_the_nearest_atom_with_the_most_spin_Å": 3.91, "neighbours": "4 Ga at 2.35 to 2.37 Å", "spin_on_each_atom": {"HSE06": 0.049, "DD-PBE0": 0.046, "r²SCAN": 0.045, "PBEsol": 0.04, "PBEsol on the mesh": 0.032}, "spin_in_its_sphere_in_HSE06": {"s": 0.002, "p": 0.029, "d": 0.001}, "isotropic_a_MHz": {"HSE06": 21.6, "DD-PBE0": 17.8, "r²SCAN": 31.7, "PBEsol": 17.3, "PBEsol on the mesh": 14.4}, "axial_b_MHz": {"HSE06": 20.3, "DD-PBE0": 19.1, "r²SCAN": 18.6, "PBEsol": 16.4, "PBEsol on the mesh": 11.9}, "principal_values_in_HSE06_MHz": [62.3, 2.29, 0.2], "axis_of_b_in_HSE06": "0.75 0.04 -0.66"}, {"nucleus": "⁶⁹Ga", "count": 1, "place_Å": "1.43 -1.35 1.34", "from_the_nearest_atom_with_the_most_spin_Å": 2.38, "neighbours": "3 P at 2.36 to 2.37 Å and 1 Ge at 2.38 Å", "spin_on_each_atom": {"HSE06": 0.001, "DD-PBE0": 0.002, "r²SCAN": 0.0, "PBEsol": 0.003, "PBEsol on the mesh": 0.009}, "spin_in_its_sphere_in_HSE06": {"s": -0.003, "p": -0.005, "d": 0.007}, "isotropic_a_MHz": {"HSE06": -49.2, "DD-PBE0": -39.7, "r²SCAN": -33.7, "PBEsol": -27.4, "PBEsol on the mesh": -18.8}, "axial_b_MHz": {"HSE06": -0.71, "DD-PBE0": -0.77, "r²SCAN": -0.92, "PBEsol": -0.74, "PBEsol on the mesh": -0.82}, "principal_values_in_HSE06_MHz": [-50.6, -48.6, -48.4], "axis_of_b_in_HSE06": "0.94 -0.26 0.23"}, {"nucleus": "³¹P", "count": 1, "place_Å": "0.04 -2.71 2.70", "from_the_nearest_atom_with_the_most_spin_Å": 3.83, "neighbours": "4 Ga at 2.35 to 2.37 Å", "spin_on_each_atom": {"HSE06": 0.029, "DD-PBE0": 0.028, "r²SCAN": 0.029, "PBEsol": 0.025, "PBEsol on the mesh": 0.027}, "spin_in_its_sphere_in_HSE06": {"s": 0.001, "p": 0.018}, "isotropic_a_MHz": {"HSE06": 16.5, "DD-PBE0": 12.7, "r²SCAN": 20.3, "PBEsol": 11.6, "PBEsol on the mesh": 11.8}, "axial_b_MHz": {"HSE06": 11.9, "DD-PBE0": 11.5, "r²SCAN": 11.5, "PBEsol": 10.4, "PBEsol on the mesh": 9.28}, "principal_values_in_HSE06_MHz": [40.4, 4.63, 4.56], "axis_of_b_in_HSE06": "0.57 0.59 -0.57"}], "agreement_between_methods": {"about": "Each is against HSE06. The overlap is 1 − Σ|s − s′|/Σ(|s| + |s′|) over all atoms, and is 1 where their spins are the same. The counts and the mean are over the shells above that have a principal value of 5 MHz or more in HSE06, and the mean is of the changes' sizes, in the principal value whose axis lies nearest to that of HSE06's largest.", "DD-PBE0": {"overlap_of_the_atoms'_spins": 0.91, "shells_with_the_same_sign_of_a": "8 of 8", "same_strongest_shell": true, "mean_change_in_the_largest_principal_value_percent": 13}, "r²SCAN": {"overlap_of_the_atoms'_spins": 0.9, "shells_with_the_same_sign_of_a": "8 of 8", "same_strongest_shell": true, "mean_change_in_the_largest_principal_value_percent": 13}, "PBEsol": {"overlap_of_the_atoms'_spins": 0.79, "shells_with_the_same_sign_of_a": "8 of 8", "same_strongest_shell": true, "mean_change_in_the_largest_principal_value_percent": 24}}, "host_crystal": {"space_group": "F-43m", "primitive_cell_Å": ["2.7260 -2.7260 0.0000", "-2.7260 0.0000 -2.7260", "2.7260 2.7260 0.0000"], "supercell_matrix": [[-3, -6, -3], [-3, 0, 3], [-3, 0, -3]], "nearest_image_Å": 16.4}, "run_times": ["a rough start in PBEsol or PBEsol+U, an HSE06 relaxation, and the couplings in HSE06 and then in the three other methods, and in PBEsol on a mesh, in VASP (216 atoms): 7,150 s on 32 vCPUs (AMD EPYC)."]}